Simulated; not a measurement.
{"formula": "Ca2SnS4", "space_group": "Pnma", "property": "Seebeck coefficient against doping and temperature", "of": {"carriers": "electrons"}, "method": {"name": "Boltzmann equation at a constant relaxation time, on HSE06's bands with spin–orbit coupling, as our own script fitted them to its levels and r²SCAN's", "program": "The DFT code and BoltzTraP2 26.3.1", "known_error": "In our only tests with gaps over 1 eV in r²SCAN, on three oxides and TiCoSb, whose gaps reach 2.2 eV, it fell short of all 14 measured coefficients, typically by a third. Our checks add no k-points between the lines that a note describes, so a value can occasionally be off by several times what they show, above all where many bands cross near an edge, as in a supercell."}, "notes": ["Each mass is that of one parabolic band with as many electrons and the same conductivity or Seebeck coefficient.", "The values without an axis are for grains of all orientations side by side.", "While one sign of carrier conducts, the coefficient depends on how the relaxation time changes with energy, and not on its length. The second set of values has scattering in proportion to the density of states, which in doped crystals missed measurements by more, nearly always falling short, and sometimes had the wrong sign.", "The highest power factor is sought among the dopings of 10¹⁷ to 10²¹ per cm³ that give the coefficient the carriers' own sign, and leave the Fermi level within 0.5 eV of the gap.", "Doping only moves the Fermi level in the static crystal's bands, which is crude at 10²¹ per cm³. Phonon drag and polarons are left out, and whether the crystal can be so doped or so heated isn't calculated.", "The remaining notes are on the crystal's structure and ground state.", "The gap in r²SCAN+rVV10 is typically 20 to 30% too narrow, by our tests."], "values": {"net_doping_per_cm3": [1e+18, 1e+19, 1e+20, 1e+21], "seebeck_coefficient_microvolt_per_K": {"300 K": [-572, -376, -189, -41], "600 K": [-651, -452, -256, -77], "900 K": [-690, -492, -294, -105]}, "seebeck_coefficient_with_scattering_by_density_of_states_microvolt_per_K": {"300 K": [-452, -261, -118, -2], "600 K": [-580, -383, -196, -46], "900 K": [-639, -441, -247, -76]}, "seebeck_coefficient_by_axis_microvolt_per_K": {"a": {"300 K": [-526, -332, -158, -2], "600 K": [-612, -414, -219, -26], "900 K": [-654, -456, -258, -74]}, "b": {"300 K": [-583, -386, -197, -61], "600 K": [-669, -471, -276, -100], "900 K": [-710, -512, -314, -122]}, "c": {"300 K": [-570, -373, -184, -8], "600 K": [-631, -432, -234, -32], "900 K": [-662, -463, -264, -65]}}, "conductivity_over_relaxation_time_1e18_per_ohm_m_s": {"300 K": [0.031, 0.31, 2.9, 20], "600 K": [0.025, 0.24, 2.4, 17], "900 K": [0.02, 0.2, 1.9, 15]}, "conductivity_over_relaxation_time_by_axis_1e18_per_ohm_m_s": {"a": {"300 K": [0.0091, 0.087, 0.69, 3.0], "600 K": [0.0051, 0.051, 0.46, 2.3], "900 K": [0.0035, 0.034, 0.32, 1.9]}, "b": {"300 K": [0.046, 0.46, 4.4, 37], "600 K": [0.041, 0.4, 4.0, 34], "900 K": [0.036, 0.36, 3.5, 31]}, "c": {"300 K": [0.039, 0.38, 3.6, 19], "600 K": [0.028, 0.28, 2.6, 15], "900 K": [0.02, 0.2, 1.9, 12]}}, "fermi_level_above_the_conduction_band_bottom_eV": {"300 K": [-0.09, -0.04, 0.03, 0.18], "600 K": [-0.26, -0.14, -0.02, 0.16], "900 K": [-0.45, -0.27, -0.09, 0.14]}, "conductivity_mass_in_electron_masses": {"300 K": [0.9, 0.91, 0.97, 1.4], "600 K": [1.1, 1.2, 1.2, 1.7], "900 K": [1.4, 1.4, 1.5, 1.9]}, "seebeck_mass_in_electron_masses": {"300 K": [1.8, 1.9, 1.9, 1.4], "600 K": [1.7, 1.7, 1.7, 1.3], "900 K": [1.5, 1.5, 1.5, 1.3]}, "highest_power_factor_over_relaxation_time_1e10_W_per_m_K2_s": {"300 K": 11, "600 K": 18, "900 K": 22}, "doping_at_that_power_factor_per_cm3": {"300 K": 1e+20, "600 K": 3e+20, "900 K": 4e+20}, "seebeck_coefficient_at_that_power_factor_microvolt_per_K": {"300 K": -165, "600 K": -177, "900 K": -185}, "gap_of_these_bands_eV": 3.43}, "structure": {"cell": {"a": 13.862, "b": 8.155, "c": 6.542}, "sites": [["Ca", "4a", 0, 0, 0], ["Ca", "4c", 0.2284, 0.25, 0.4908], ["Sn", "4c", 0.4071, 0.25, 0.915], ["S", "4c", 0.0653, 0.25, 0.7393], ["S", "4c", 0.407, 0.25, 0.2766], ["S", "8d", 0.1695, 0.5212, 0.2485]], "relaxed_in": "r²SCAN+rVV10", "starting_structure": "a calculated one from the Materials Project"}, "ground_state": {"method": "r²SCAN+rVV10", "program": "dft", "energy_above_hull_meV_per_atom": 22, "magnetic_order": "none"}, "notes_on_the_results": {"notes": ["The bands are r²SCAN's, corrected by a fit to HSE06's own levels at 34 k-points. Near the edges the fit misses a point that is left out of it by about 4 meV, on average.", "The bands have a gap of 3.43 eV, against a gap of 2.79 eV in r²SCAN with spin–orbit coupling.", "The sums count the calculated bands' states within 1.2 eV of the band edges, with BoltzTraP2's limit on the Fermi function's argument (fd._FD_XMAX) set to 60. For the second set, our script finds the mean squared velocity at each energy in bins of 0.005 meV, on up to eight randomly shifted k-meshes.", "BoltzTraP2 interpolated the bands from 369 k-points that symmetry leaves distinct, and misses further points near the edges by about 2 meV. The crystal's lattice planes lie up to 13.9 Å apart, so each k-point near a band edge was put on a line of 16 across the zone, at right angles to those planes. As a check, the sums were repeated with lines of half as many, and with a Fourier series that is smoother from one line to the next, each time with other random shifts. That changes the given tables of Seebeck coefficients and conductivities by 3% or less, with a coefficient's size taken as at least 86 μV/K and at most 500."]}, "run_times": {"this_property": ["r²SCAN single point (28 atoms, 18 k-points): 49 s on 4 vCPUs (Intel Xeon).", "r²SCAN single point (28 atoms, 60 k-points): 13 s on 16 vCPUs (AMD EPYC).", "r²SCAN single point with band energies, 4 runs (28 atoms, 18 k-points): from 9 s (bands at 18 k-points) to 30 s (bands at 80 k-points) on 16 vCPUs (AMD EPYC), summing to 69 s.", "r²SCAN+SOC single point with band energies, 6 runs (28 atoms, 18 k-points): from 25 s (bands at 4 k-points) to 85 s (bands at 37 k-points) on 16 vCPUs (AMD EPYC), summing to 5.2 min.", "Gaussian-process model of a hybrid's correction to the bands, 3 runs: 1 to 2 s each on 4 vCPUs (AMD EPYC), summing to 4 s.", "HSE06+SOC single point with band energies, 5 runs (28 atoms, 6 k-points, bands at 6 k-points, light settings): 1.7 to 2.2 min each on 32 vCPUs (AMD EPYC), summing to 9.7 min.", "r²SCAN+SOC single point with band energies, 5 runs (28 atoms, 18 k-points): from 2.2 min to 4.2 min (both of those: bands at 56 k-points) on 16 vCPUs (Intel Xeon), summing to 16 min.", "BoltzTraP2, band interpolation and Boltzmann transport, 3 runs (28 atoms, 26 bands): from 21 s (199 irreducible k-points) to 23 s (369 irreducible k-points) on 4 vCPUs (AMD EPYC), summing to 67 s.", "Together these used 11 vCPU-hours."]}}